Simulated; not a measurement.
{"formula": "UAs2", "space_group": "Pnma", "property": "orbital make-up of the electronic states", "method": {"name": "r²SCAN, with Löwdin's projections of the states", "program": "our DFT code", "known_error": "In our tests on 61 crystals, our DFT code and VASP agreed within 0.05 eV on a centre and 1 point on a share nine times in ten, but another choice of orbitals often changes a share by 10 to 60% of itself, and typically moves a centre by 0.1 eV, or by 0.3 for an early metal's d and 0.7 for a metal's p."}, "notes": ["Our DFT code projects the states on free atoms' orbitals, made orthogonal by Löwdin's method, and our own script averages over energy, so counts and shares are approximate.", "A shell's centre is the mean energy of the middle 80% of its filled states, over all its element's atoms, and its marks are the means around their 10% and 90% points. Its count includes its share of the bonds, so a formally empty shell has one too.", "Energies are from the Fermi level, and states are counted down to −12 eV, or −17 for U 6d, As 4s and As 4p. A shell may have gaps between its marks, so its centre is a mean and needn't be a level. Weight in a distant band can pull a mark far out, and the centre too.", "In reality the 5f states of U are much changed by spin–orbit coupling and by correlation, which are left out, so their figures are only a rough guide.", "Densities of states are of both spins, and are converged to about 5%, except beside narrow peaks and in dips. Those at the Fermi level are averaged over about 0.1 eV, so beside a steep edge they take in its tail.", "The rest of the states lies in shells that aren't named, such as most elements' outer s, or in no orbital, as between the atoms. Most metals' empty p shells aren't projected on, so their neighbours' counts and shares take in part of that weight.", "The d shell of U is wide enough to take in part of the neighbours' states, so its weight in the filled states and at the Fermi level can be too high.", "The remaining notes are on the crystal's structure and ground state.", "A real form can lie above another if it is made at high pressure or temperature. DFT can also misrank two forms, as r²SCAN puts rutile above anatase, and hcp Co above bcc.", "A partly filled 5f shell has several states in r²SCAN, and a calculation can end in one that is up to 0.1 eV per atom above the lowest, with another gap and another ranking of the magnetic orders. In our tests, r²SCAN's volumes for metals with moments on uranium ran from 4% too small to 7% too large.", "DFT can miss strong correlation in the 5f bands of uranium, so the real states at the Fermi level may be quite different.", "r²SCAN can give a metal moments that are too large, or that the real one lacks, and can choose the wrong order."], "caution": "The crystal's structure or ground state is in some doubt; see the notes after the results.", "values": {"filled_shells": {"U 6d": {"electrons_per_atom": 2.7, "centre_eV": null, "lower_mark_eV": null, "upper_mark_eV": -1.1}, "U 5f": {"electrons_per_atom": 2.9, "centre_eV": -0.78, "lower_mark_eV": -2.4, "upper_mark_eV": -0.2}, "As 4s": {"electrons_per_atom": 1.5, "centre_eV": -10.55, "lower_mark_eV": -12.6, "upper_mark_eV": -6.8}, "As 4p": {"electrons_per_atom": 3.3, "centre_eV": -2.81, "lower_mark_eV": -5.6, "upper_mark_eV": -1.0}}, "states_at_the_fermi_level_per_eV_per_atom": 0.36, "mean_states_per_eV_per_atom_in_ranges_from_the_fermi_level": {"−1.5 to 0 eV": 0.9, "−0.3 to 0 eV": 0.66, "0 to 0.3 eV": 0.53, "0 to 1.5 eV": 1.23}, "shares_at_the_fermi_level_percent": {"U 5f": 70, "As 4p": 18, "U 6d": 8, "As 4s": 2, "the rest": 1}, "states_at_the_fermi_level_per_eV_per_atom_of_its_element": {"U 6d": 0.091, "U 5f": 0.76, "As 4s": 0.01, "As 4p": 0.1}}, "structure": {"cell": {"a": 7.136, "b": 3.899, "c": 9.559}, "sites": [["U", "4c", 0.1956, 0.25, 0.1443], ["As", "4c", 0.1085, 0.25, 0.8314], ["As", "4c", 0.1028, 0.25, 0.4522]], "relaxed_in": "r²SCAN", "starting_structure": "a calculated one from the Materials Project"}, "ground_state": {"method": "r²SCAN", "program": "our DFT code", "energy_above_hull_meV_per_atom": 40, "magnetic_order": "ferromagnetic"}, "notes_on_the_results": {"notes": ["Part of U 6d lies far down, among the s bands, which pull its lower mark down to −10.7 eV, and can pull its centre too, which comes out at −3.74 eV, so neither is given as a value.", "Within 1.5 eV of the Fermi level the density of states, per eV and atom and averaged over about 0.1 eV, is highest (2.32) at +1.25 eV. Within 1.5 eV of the Fermi level it is lowest (0.36) at the Fermi level.", "The remaining notes are on the crystal's structure and ground state.", "The crystal lies 40 meV per atom above another structure of this formula, a measured one (COD 1541347) in space group P4/nmm.", "The ground state's moments on uranium are the spins alone, without the orbital moments that spin–orbit coupling brings. The real moments on uranium, and their order, may be quite different, and in many such metals they vanish."]}, "run_times": {"this_property": ["Our DFT code, r²SCAN single point with density of states (12 atoms, 180 k-points, 1,071-point k-mesh for the density of states, spin-polarised): 79 s on 16 vCPUs (Intel Xeon)."]}}